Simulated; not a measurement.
{"formula": "CuNiSbS3", "space_group": "P2_12_12_1", "property": "relaxed structure and formation energy", "method": {"name": "r²SCAN", "program": "dft", "known_error": "On compounds other than oxides and halides in our tests, it missed measured formation enthalpies by 0.06 eV per atom and volumes by 1.6% on average. Its competing phases and elements may have used any of our builds. Put on one zero, their energies agreed within 0.13 meV per atom in nine of ten, but about one magnetic run in fifty ended in another state."}, "notes": ["A learned potential took the relaxation's first steps, and DFT finished it. No distortion of lower symmetry was looked for, except any that an order of spins or orbitals brings, so the crystal may be unstable against one.", "The values with spin–orbit coupling rest on a further run, with no atom moved. All the others leave it out.", "The hull is built from a list of measured and predicted phases of these elements, in the same method. Most of those were relaxed by a learned potential and then loosely by DFT, which in a few left the potential's cell as it was.", "In our tests the cohesive energies of 22 transition metals missed by 0.4 eV per atom on average, and a compound carries its elements' errors in proportion.", "A label such as S1 counts that element's sites, in the structure's order.", "Our list of phases has no other structure of this formula, so none was compared.", "r²SCAN puts Cu's and Ag's filled d levels too high, so such a compound's gap is typically 0.6 to 1.1 eV too narrow, and can close."], "caution": "Some of these results are doubtful; see the notes after them.", "structure": {"cell": {"a": 4.907, "b": 7.44, "c": 12.326}, "sites": [["Cu", "4a", 0.0201, 0.1209, 0.4366], ["Ni", "4a", 0.0081, 0.6291, 0.7488], ["Sb", "4a", 0.0458, 0.1275, 0.1331], ["S", "4a", 0.2146, 0.1253, 0.9094], ["S", "4a", 0.223, 0.6296, 0.9075], ["S", "4a", 0.2191, 0.3768, 0.7045]], "relaxed_in": "r²SCAN", "before_relaxation": {"source": "a calculated one from the Materials Project", "space_group": "P2_12_12_1", "cell": {"a": 4.893, "b": 7.488, "c": 12.445}, "sites": [["Cu", "4a", 0.0252, 0.1189, 0.4376], ["Ni", "4a", 0.0049, 0.6285, 0.7494], ["Sb", "4a", 0.0588, 0.125, 0.1332], ["S", "4a", 0.2149, 0.1291, 0.9086], ["S", "4a", 0.2216, 0.6292, 0.9073], ["S", "4a", 0.2236, 0.3774, 0.7049]]}}, "values": {"formation_energy_eV_per_atom": -0.388, "energy_above_hull_meV_per_atom": 0, "cohesive_energy_eV_per_atom": 3.71, "band_gap_eV": 0.5, "gap_is_direct": true, "least_direct_gap_eV": 0.5, "density_g_per_cm3": 5.02, "volume_Å3_per_atom": 18.75, "magnetic_order": "none", "formation_energy_with_spin_orbit_eV_per_atom": -0.385, "band_gap_with_spin_orbit_eV": 0.48, "least_direct_gap_with_spin_orbit_eV": 0.48, "dimensions_of_bonding": 3, "is_polar": false, "nearest_neighbours_Å": {"Ni–S": 2.21, "Cu–S": 2.26, "Sb–S": 2.51}, "neighbours": {"Cu": "4 S (1 at 2.26, 2 at 2.27 and 1 at 2.28 Å) [CuS₄ tetrahedron, angles 103 to 117°]", "Ni": "4 S at 2.21 to 2.24 Å and 1 Sb at 3.18 Å [NiS₄ square]", "Sb": "4 S (3 at 2.51 to 2.56 and 1 at 2.88 Å) and 1 Ni at 3.18 Å [SbS₄, all to one side, with angles of 76 to 158°]", "S1": "1 Ni at 2.24 Å, 1 Cu at 2.27 Å and 2 Sb at 2.51 and 2.88 Å", "S2": "1 Ni at 2.22 Å, 2 Cu at 2.26 and 2.27 Å and 1 Sb at 2.53 Å", "S3": "2 Ni at 2.21 and 2.23 Å, 1 Cu at 2.28 Å and 1 Sb at 2.56 Å"}, "shortest_distances_of_other_pairs_Å": {"Cu–Cu": 3.49, "Cu–Sb": 3.72, "Ni–Ni": 3.72, "Cu–Ni": 3.77}, "lowest_mixture_of_other_formulas": [{"formula": "Cu9Sb4S12", "space_group": "R3", "share_of_atoms": 0.463, "formation_energy_eV_per_atom": -0.347, "structure_is_by_analogy": true}, {"formula": "Ni3S4", "space_group": "Fd-3m", "share_of_atoms": 0.283, "formation_energy_eV_per_atom": -0.484, "structure_is_from": "the Materials Project"}, {"formula": "NiSbS", "space_group": "P2_13", "share_of_atoms": 0.136, "formation_energy_eV_per_atom": -0.35, "structure_is_from": "the Materials Project"}, {"formula": "Sb2S3", "space_group": "Pnma", "share_of_atoms": 0.118, "formation_energy_eV_per_atom": -0.304, "structure_is_from": "the Materials Project"}], "energy_above_that_mixture_meV_per_atom": -7}, "measured": ["Measured: density 4.966 g/cm³ (lapieite, calculated from X-ray cell).", "Measured: density 4.97 g/cm³ (lapieite)."], "notes_on_the_results": {"notes": ["With a gap as narrow as this crystal's, r²SCAN can put the wrong valley lowest, as it does in Ge.", "Through its 4 S, Cu shares corners with 2 Cu (Cu–S–Cu 100°), 5 Ni and 5 Sb. Through its 4 S, Ni shares edges with 2 Sb, and corners with 5 Cu, 2 Ni (Ni–S–Ni 114°) and 1 Sb. Through its 4 S, Sb shares edges with 2 Ni, and corners with 5 Cu, 1 Ni and 2 Sb (Sb–S–Sb 112°).", "The formation energy is relative to fcc Cu, ferromagnetic fcc Ni, rhombohedral Sb and orthorhombic S₈.", "The relaxed crystal is itself among the listed phases, one from the Materials Project, and the Materials Project or the COD lists a sample in its space group.", "No lower state came from starting with parallel spins.", "The band gap is direct, at a point near k = (0.36, 0, 0). Here k is in the reciprocal axes of the conventional cell."]}, "run_times": {"relaxation_and_ground_state": ["The learned potential PET-OMat, first guess at the structure, which DFT may not use (24 atoms): 10 s on 4 vCPUs (AMD EPYC).", "r²SCAN single point, 4 runs (24 atoms): from 41 s (30 k-points, light settings) to 1.7 min (24 k-points, spin-polarised) on 4 vCPUs (AMD EPYC), summing to 4.7 min.", "r²SCAN single point, 2 runs (24 atoms): 22 s (96 k-points) and 26 s (108 k-points) on 16 vCPUs (AMD EPYC).", "r²SCAN relaxation (24 atoms, 40 k-points, 8 steps): 35 s on 16 vCPUs (AMD EPYC).", "r²SCAN single point with band energies, 2 runs (24 atoms, 60 k-points): 17 s (bands at 9 k-points) and 82 s (bands at 85 k-points) on 16 vCPUs (AMD EPYC).", "r²SCAN+SOC single point with band energies (24 atoms, 30 k-points, bands at 14 k-points): 45 s on 16 vCPUs (AMD EPYC).", "Together these used 80 vCPU-minutes."]}}